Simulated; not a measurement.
{"formula": "La2CuMnSe5", "space_group": "Cmc2_1", "property": "vacancy", "of": {"defect": "Mn vacancy", "charge": 0}, "method": {"name": "r²SCAN supercell, relaxed in a fixed cell", "program": "dft", "known_error": "In 25 pure metals the vacancy's energy was 0.3 eV from the measured one on average and up to 1.1 eV off; no alloy or metallic compound was checked, and of magnetic compounds only two oxides, whose O vacancies were 0.3 and 0.9 eV too high."}, "notes": ["It is in a ferromagnetic supercell of 54 atoms that repeats every 10.7 Å.", "In the compound the chemical potential of Mn is at most its element's, and wherever it is lower, the vacancy costs less by as much.", "The remaining notes are on the crystal's structure and ground state.", "Without a U, r²SCAN can turn an insulating sulfide or selenide with moments into a metal, as r²SCAN did GaV₄S₈ in our tests, though most such metals had no gap in HSE06 either.", "r²SCAN can give a metal moments that are too large, or that the real one lacks, and can choose the wrong order."], "structure": {"cell": {"a": 4.086, "b": 17.574, "c": 11.88}, "sites": [["La", "4a", 0, 0.1151, 0], ["La", "4a", 0, 0.1266, 0.3854], ["Cu", "4a", 0, 0.4326, 0.2441], ["Mn", "4a", 0, 0.1977, 0.6791], ["Se", "4a", 0, 0.0521, 0.643], ["Se", "4a", 0, 0.2886, 0.0289], ["Se", "4a", 0, 0.3053, 0.3362], ["Se", "4a", 0, 0.3503, 0.6895], ["Se", "4a", 0, 0.5005, 0.4187]], "relaxed_in": "r²SCAN", "starting_structure": "a calculated one from the Alexandria database"}, "values": {"formation_energy_with_its_atom_put_in_its_element_eV": 2.66, "the_same_with_no_atom_moved_eV": 3.11, "element_as": "antiferromagnetic δ-Mn (space group Im-3m, lower in r²SCAN than its usual form)", "change_of_net_moment_muB": -6.4}, "ground_state": {"method": "r²SCAN", "program": "dft", "energy_above_hull_meV_per_atom": 41, "magnetic_order": "ferromagnetic"}, "notes_on_the_results": {"notes": ["Relaxing moves the nearest atoms: 6 Se by 0.07 to 0.28 Å outwards.", "A learned potential (PET-OMat) gave DFT its first guess, and found no other low minimum by pushing the atoms around this vacancy."]}, "run_times": {"this_property": ["The learned potential PET-OMat, relaxations of a supercell with a vacancy (53 atoms, 1 defect position): 37 s on 16 vCPUs (Intel Xeon).", "r²SCAN relaxation in a fixed cell, 2 runs (16 k-points, spin-polarised, 5 steps): 2.2 min (54 atoms) and 2.8 min (53 atoms) on 16 vCPUs (AMD EPYC).", "r²SCAN single point, 5 runs (spin-polarised): from 31 s (18 atoms, 48 k-points) to 6.5 min (53 atoms, 128 k-points) on 16 vCPUs (AMD EPYC), summing to 17 min.", "Together these used 6.1 vCPU-hours.", "Its runs, timed or not, include those on the perfect crystal, but not any shared ones behind its element's energy."]}}